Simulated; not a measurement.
{"formula": "BaPd2F11", "space_group": "I4/mcm", "property": "relaxed structure and formation energy", "method": {"name": "r²SCAN", "program": "dft", "known_error": "On oxides and halides in our tests, it missed measured formation enthalpies by 0.07 eV per atom and volumes by 1% on average. Its competing phases and elements may have used any of our builds. Put on one zero, their energies agreed within 0.13 meV per atom in nine of ten, but about one magnetic run in fifty ended in another state."}, "notes": ["A learned potential took the relaxation's first steps, and DFT finished it. No distortion of lower symmetry was looked for, except any that an order of spins or orbitals brings, so the crystal may be unstable against one.", "The hull is built from a list of measured and predicted phases of these elements, in the same method. Most of those were relaxed by a learned potential and then loosely by DFT, which in a few left the potential's cell as it was.", "In our tests the cohesive energies of 22 transition metals missed by 0.4 eV per atom on average, and a compound carries its elements' errors in proportion.", "The states at the Fermi level are averaged over about 0.1 eV.", "A label such as F1 counts that element's sites, in the structure's order.", "The formation energy is relative to bcc Ba, fcc Pd (ferromagnetic in r²SCAN, unlike the real metal; the moments lower that metal by about 10 meV per Pd atom) and F₂ molecules.", "Our list of phases has no other structure of this formula, so none was compared.", "Without a U, r²SCAN can turn an insulating oxide or halide with moments into a metal.", "r²SCAN can give a metal moments that are too large, or that the real one lacks, and can choose the wrong order."], "caution": "Some of these results are doubtful; see the notes after them.", "values": {"formation_energy_eV_per_atom": -1.944, "energy_above_hull_meV_per_atom": 40, "cohesive_energy_eV_per_atom": 3.37, "band_gap_eV": 0.0, "states_at_fermi_level_per_eV_per_atom": 0.74, "unenhanced_sommerfeld_coefficient_mJ_per_K2_per_mol_of_atoms": 1.75, "density_g_per_cm3": 4.0, "volume_Å3_per_atom": 16.57, "magnetic_order": "ferromagnetic", "kind_of_order_is_decided_in_this_method": false, "net_moment_μB_per_formula_unit": 1.0, "dimensions_of_bonding": 3, "is_polar": false, "nearest_neighbours_Å": {"Pd–F": 1.83, "Ba–F": 2.67}, "neighbours": {"Ba": "8 F at 2.67 Å", "Pd": "6 F (1 at 1.83, 4 at 1.89 and 1 at 1.99 Å) [PdF₆ octahedron]", "F1": "2 Pd at 1.99 Å (180° apart)", "F2": "1 Pd at 1.83 Å", "F3": "1 Pd at 1.89 Å and 1 Ba at 2.67 Å"}, "shortest_distances_of_other_pairs_Å": {"Pd–Pd": 3.97}, "lowest_mixture_of_other_formulas": [{"formula": "BaPdF6", "space_group": "R-3m", "share_of_atoms": 0.571, "formation_energy_eV_per_atom": -2.614, "structure_is_by_analogy": true}, {"formula": "PdF4", "space_group": "I4_1md", "share_of_atoms": 0.357, "formation_energy_eV_per_atom": -1.362, "structure_is_from": "the Materials Project"}, {"formula": "F2", "space_group": "C2/c", "share_of_atoms": 0.071, "formation_energy_eV_per_atom": -0.048, "structure_is_from": "the Materials Project"}], "energy_above_that_mixture_meV_per_atom": 40}, "structure": {"cell": {"a": 9.135, "c": 11.12}, "sites": [["Ba", "4a", 0, 0, 0.25], ["Pd", "8h", 0.1538, 0.6538, 0], ["F", "4d", 0, 0.5, 0], ["F", "8h", 0.2956, 0.7956, 0], ["F", "32m", 0.0519, 0.2411, 0.3794]], "relaxed_in": "r²SCAN", "before_relaxation": {"source": "a calculated one from the Alexandria database", "space_group": "I4/mcm", "cell": {"a": 9.339, "c": 11.126}, "sites": [["Ba", "4a", 0, 0, 0.25], ["Pd", "8h", 0.1534, 0.6534, 0], ["F", "4d", 0, 0.5, 0], ["F", "8h", 0.2951, 0.7951, 0], ["F", "32m", 0.0516, 0.2418, 0.3772]]}}, "notes_on_the_results": {"notes": ["Through its 8 F, Ba shares corners with 8 Pd. Through its 6 F, Pd shares corners with 4 Ba and 1 Pd (Pd–F–Pd 180°).", "The magnetic order is undecided, since the lowest states are too close to rank with confidence.", "Its Fermi level lies about 0.1 eV below a gap of about 1.7 eV, with 2 holes between them for every 28 atoms."]}, "run_times": {"relaxation_and_ground_state": ["The learned potential PET-MAD, first guess at the structure, which DFT may not use (28 atoms): 19 s on 4 vCPUs (AMD EPYC).", "r²SCAN single point, 2 runs (28 atoms): 16 s (75 k-points, light settings) and 24 s (3×3×3 k-mesh, spin-polarised) on 4 vCPUs (AMD EPYC).", "r²SCAN single point, 10 runs (spin-polarised): from 12 s (28 atoms, 75 k-points, light settings) to 44 s (56 atoms, 96 k-points) on 16 vCPUs (AMD EPYC), summing to 4.2 min.", "r²SCAN relaxation (28 atoms, 5×5×5 k-mesh, spin-polarised, 6 steps): 33 s on 16 vCPUs (AMD EPYC).", "r²SCAN single point with band energies, 2 runs (28 atoms, 192 k-points, spin-polarised): 25 s (bands at 8 k-points) and 59 s (bands at 61 k-points) on 16 vCPUs (AMD EPYC).", "Together these used 1.7 vCPU-hours."]}}